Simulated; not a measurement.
{"formula": "Pa2H5", "space_group": "Ibam", "property": "relaxed structure and formation energy", "method": {"name": "r²SCAN", "program": "dft", "known_error": "On compounds of Pa to Cm in our tests, with or without rVV10, it missed over 50 measured formation enthalpies by 0.07 to 0.08 eV per atom and 147 volumes by 2.2% on average. Its competing phases and elements may have used any of our builds. Put on one zero, their energies agreed within 0.13 meV per atom in nine of ten, but about one magnetic run in fifty ended in another state."}, "notes": ["The values with spin–orbit coupling rest on a further run, with no atom moved. All the others leave it out. With Pa to Cm we haven't tested the coupling's effect on the formation energy against measurement, and it can differ much between functionals and between programs.", "The hull is built from a list of measured and predicted phases of these elements, in the same method. Most of those were relaxed by a learned potential and then loosely by DFT, which in a few left the potential's cell as it was.", "In our tests the cohesive energies of Th to Cm missed by up to 1 eV per atom.", "The states at the Fermi level are averaged over about 0.1 eV.", "The formation energy leaves out zero-point energy, which matters with so much hydrogen.", "A label such as H1 counts that element's sites, in the structure's order.", "The formation energy is relative to tetragonal Pa and H₂ molecules.", "Few compounds of Pa have been made, so a missing competing phase is likelier than usual.", "Protactinium has no stable isotope, so this crystal is radioactive.", "DFT can miss strong correlation in the 5f bands of protactinium, so the real states at the Fermi level may be quite different."], "structure": {"cell": {"a": 5.724, "b": 11.429, "c": 4.215}, "sites": [["Pa", "8j", 0.2467, 0.3756, 0], ["H", "4a", 0, 0, 0.25], ["H", "8g", 0, 0.2488, 0.25], ["H", "8j", 0.1363, 0.5685, 0]], "relaxed_in": "r²SCAN", "before_relaxation": {"source": "a calculated one from the Alexandria database", "space_group": "Ibam", "cell": {"a": 5.711, "b": 11.415, "c": 4.193}, "sites": [["Pa", "8j", 0.2464, 0.3757, 0], ["H", "4a", 0, 0, 0.25], ["H", "8g", 0, 0.2483, 0.25], ["H", "8j", 0.1371, 0.5686, 0]]}}, "values": {"formation_energy_eV_per_atom": -0.368, "energy_above_hull_meV_per_atom": 26, "cohesive_energy_eV_per_atom": 3.86, "band_gap_eV": 0.0, "states_at_fermi_level_per_eV_per_atom": 0.49, "unenhanced_sommerfeld_coefficient_mJ_per_K2_per_mol_of_atoms": 1.15, "density_g_per_cm3": 11.25, "volume_Å3_per_atom": 9.85, "magnetic_order": "none", "formation_energy_with_spin_orbit_eV_per_atom": -0.384, "band_gap_with_spin_orbit_eV": 0.0, "states_at_fermi_level_with_spin_orbit_per_eV_per_atom": 0.51, "dimensions_of_bonding": 3, "is_polar": false, "nearest_neighbours_Å": {"H–H": 2.11, "Pa–H": 2.28}, "neighbours": {"Pa": "10 H (3 at 2.28 and 7 at 2.29 Å) and 8 Pa at 3.52 to 3.58 Å", "H1": "2 H at 2.11 Å and 4 Pa at 2.29 Å", "H2": "2 H at 2.11 Å and 4 Pa (2 at 2.28 and 2 at 2.29 Å)", "H3": "1 H at 2.21 Å and 4 Pa (1 at 2.28 and 3 at 2.29 Å)"}, "lowest_mixture_of_other_formulas": [{"formula": "PaH3", "space_group": "Pm-3n", "share_of_atoms": 0.952, "formation_energy_eV_per_atom": -0.413, "structure_is_from": "the Materials Project"}, {"formula": "Pa", "share_of_atoms": 0.048}], "energy_above_that_mixture_meV_per_atom": 26}, "notes_on_the_results": {"notes": ["DFT reaches this structure both by itself and after a learned potential has taken the relaxation's first steps. No distortion of lower symmetry was looked for, except any that an order of spins or orbitals brings, so the crystal may be unstable against one.", "Through its 10 H, Pa shares faces with 4 Pa, edges with 8 Pa, and corners with 2 Pa.", "Learned potentials relaxed some other structures of this formula and put them higher, and DFT didn't calculate them, so one may still be lower. The nearest is in space group I4_1/amd, and is estimated to lie about 30 meV per atom higher.", "The relaxed crystal is itself among the listed phases, one from Alexandria.", "No lower state came from starting with parallel or opposed spins."]}, "run_times": {"relaxation_and_ground_state": ["The learned potential PET-MAD, first guess at the structure, which DFT may not use (14 atoms): 9 s on 4 vCPUs (AMD EPYC).", "r²SCAN single point, 7 runs (14 atoms): from 5 s (240 k-points, light settings) to 17 s (64 k-points, spin-polarised) on 4 vCPUs, summing to 77 s.", "r²SCAN single point, 4 runs: from 7 s (14 atoms, 240 k-points, spin-polarised, light settings) to 14 s (28 atoms, 120 k-points, spin-polarised, light settings) on 16 vCPUs (Intel Xeon), summing to 39 s.", "r²SCAN relaxation, 3 runs (14 atoms): from 5 s (320 k-points, 4 steps) to 23 s (300 k-points, spin-polarised, 11 steps) on 16 vCPUs, summing to 48 s.", "r²SCAN relaxation (14 atoms, 120 k-points, 4 steps): 10 s on 4 vCPUs (AMD EPYC).", "r²SCAN single point with band energies (14 atoms, 320 k-points, bands at 249 k-points): 17 s on 16 vCPUs (Intel Xeon).", "r²SCAN single point with density of states (14 atoms, 135 k-points, 1,080-point k-mesh for the density of states): 8 s on 16 vCPUs (Intel Xeon).", "r²SCAN+SOC single point with density of states (14 atoms, 135 k-points, 1,080-point k-mesh for the density of states): 15 s on 16 vCPUs (Intel Xeon).", "Together these used 40 vCPU-minutes."]}}